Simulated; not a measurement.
{"material": "amorphous Ta₀.₆Sc₀.₄O₂.₁ on GaN", "family": "amorphous insulators on GaN and silicon carbide", "design": {"channel": "GaN", "host": "Ta", "guest": "Sc", "share": 0.4, "nitrogen": 0}, "what": "one periodic stack of amorphous Ta₀.₆Sc₀.₄O₂.₁ and GaN(0001), with two interfaces", "formula": "Ga120Sc14Ta20H18N120O80", "method": "Quenched from the melt with the learned potential PET-MAD, and partly relaxed in r²SCAN with the channel's inner planes held. The barriers use this stack's line-up, HSE06 edges for the channel, and dielectric-dependent PBE0 edges for the vibrating glass. The channel is two mirrored halves, whose backs are capped with hydrogen and face each other across a gap.", "check_against_measurements": {"summary": "Barriers for holes were compared with 18 photoemission values from three groups, mostly of simple oxides on GaN. A change of insulator within one group's values was 0.63 eV off, against 1.03 eV for predicting no change, but among the metal oxides alone it was hardly better than predicting no change. Barriers for electrons failed the same check (1.6 eV off, no better than no change), and oxynitrides, the interface's own dipole and the other properties are unchecked.", "properties": {"barrier for holes": {"bar": "missed, with an error in a change of 0.63 eV, where 0.5 was allowed and predicting no change gives 1.03", "least_change_taken_as_resolved": "0.65 eV"}}, "failed": {"barrier for electrons": "an error in a change of 1.63 eV, against a bar of 0.50 and 1.60 for predicting no change"}}, "known_limit": "Against 12 measured cases on GaN and SiC, ten of this method's conduction edges were within about 0.8 eV, as often high as low. MgO's was about 3 eV too low, and that of an oxide of Al and Ti 1.5 eV too high. So a change in the barrier for electrons between insulators was no better than predicting none.", "caveats": ["By our own rule, a cell is partly crystallised if its cations' strongest Bragg peak is over half a perfect crystal's. Glassy ones have 0.15 to 0.4 of it, and some lie between.", "The hybrid's gaps of these glasses can miss those of real films by about 2 eV either way. Silica's is 9.9 eV against a measured 8.9 (Afanas'ev and Stesmans, 2000), and MgO's barriers on GaN are 2.3 eV for holes and 0.1 for electrons, against a measured 1.2 and 2.8 (Supardan and colleagues, 2019)."], "against_photoemission": "This very pair wasn't compared. In the check's Ta₂O₅ on GaN, the insulator's conduction edge over the channel's valence edge is 0.78 eV above one group's measured value, and the barrier for holes is 0.44 eV above one group's measured value. This design may miss by another amount.", "quench_ps": 13.8, "partly_crystallised": false, "strongest_bragg_peak_of_the_cations": 0.405, "barriers_ev": {"electrons": 1.708, "holes": 1.024}, "r2scan_gap_at_one_k_point_ev": 2.323, "largest_force_left_ev_angstrom": 0.119, "structure_from_learned_potential": {"lattice_angstrom": [[9.567, 5.524, 0.0], [-9.567, 5.524, 0.0], [0.0, 0.0, 46.374]], "sites_fractional": [["Ga", 0.0068, 0.5027, 0.6057], ["Ga", 0.1659, 0.8333, 0.6032], ["Ga", 0.0016, 0.0005, 0.603], ["Ga", 0.1685, 0.3323, 0.6074], ["Ga", 0.3338, 0.6657, 0.6055], ["Ga", 0.3338, 0.1701, 0.6038], ["Ga", 0.5028, 0.5013, 0.6038], ["Ga", 0.6713, 0.8349, 0.6039], ["Ga", 0.4984, 0.003, 0.6051], ["Ga", 0.665, 0.3327, 0.6046], ["Ga", 0.8354, 0.6674, 0.6039], ["Ga", 0.8345, 0.1673, 0.6044], ["N", 0.1708, 0.668, 0.5905], ["N", 0.3318, 0.0014, 0.5908], ["N", 0.167, 0.1692, 0.5907], ["N", 0.3332, 0.4978, 0.5917], ["N", 0.5016, 0.8357, 0.5926], ["N", 0.5013, 0.3351, 0.5901], ["N", 0.6697, 0.6685, 0.5902], ["N", 0.8341, 0.0017, 0.5903], ["N", 0.668, 0.1677, 0.5915], ["N", 0.8363, 0.4982, 0.5919], ["N", 0.9988, 0.8332, 0.59], ["N", 0.0028, 0.3339, 0.5924], ["Ga", 0.1673, 0.6665, 0.5488], ["Ga", 0.3331, 0.0003, 0.5488], ["Ga", 0.167, 0.1678, 0.5489], ["Ga", 0.3328, 0.4991, 0.5494], ["Ga", 0.4999, 0.8335, 0.5496], ["Ga", 0.5002, 0.3336, 0.5485], ["Ga", 0.6672, 0.6669, 0.5485], ["Ga", 0.8334, 0.0002, 0.5486], ["Ga", 0.6669, 0.1669, 0.5491], ["Ga", 0.834, 0.4994, 0.5493], ["Ga", 0.9996, 0.8332, 0.5484], ["Ga", 0.001, 0.3336, 0.5497], ["N", 0.0, 0.5, 0.5352], ["N", 0.1667, 0.8333, 0.5352], ["N", 0.0, 0.0, 0.5352], ["N", 0.1667, 0.3333, 0.5352], ["N", 0.3333, 0.6667, 0.5352], ["N", 0.3333, 0.1667, 0.5352], ["N", 0.5, 0.5, 0.5352], ["N", 0.6667, 0.8333, 0.5352], ["N", 0.5, 0.0, 0.5352], ["N", 0.6667, 0.3333, 0.5352], ["N", 0.8333, 0.6667, 0.5352], ["N", 0.8333, 0.1667, 0.5352], ["Ga", 0.0, 0.5, 0.493], ["Ga", 0.1667, 0.8333, 0.493], ["Ga", 0.0, 0.0, 0.493], ["Ga", 0.1667, 0.3333, 0.493], ["Ga", 0.3333, 0.6667, 0.493], ["Ga", 0.3333, 0.1667, 0.493], ["Ga", 0.5, 0.5, 0.493], ["Ga", 0.6667, 0.8333, 0.493], ["Ga", 0.5, 0.0, 0.493], ["Ga", 0.6667, 0.3333, 0.493], ["Ga", 0.8333, 0.6667, 0.493], ["Ga", 0.8333, 0.1667, 0.493], ["N", 0.1667, 0.6667, 0.4792], ["N", 0.3333, 1.0, 0.4792], ["N", 0.1667, 0.1667, 0.4792], ["N", 0.3333, 0.5, 0.4792], ["N", 0.5, 0.8333, 0.4792], ["N", 0.5, 0.3333, 0.4792], ["N", 0.6667, 0.6667, 0.4792], ["N", 0.8333, 1.0, 0.4792], ["N", 0.6667, 0.1667, 0.4792], ["N", 0.8333, 0.5, 0.4792], ["N", 0.0, 0.8333, 0.4792], ["N", 1.0, 0.3333, 0.4792], ["Ga", 0.1667, 0.6667, 0.437], ["Ga", 0.3333, 1.0, 0.437], ["Ga", 0.1667, 0.1667, 0.437], ["Ga", 0.3333, 0.5, 0.437], ["Ga", 0.5, 0.8333, 0.437], ["Ga", 0.5, 0.3333, 0.437], ["Ga", 0.6667, 0.6667, 0.437], ["Ga", 0.8333, 1.0, 0.437], ["Ga", 0.6667, 0.1667, 0.437], ["Ga", 0.8333, 0.5, 0.437], ["Ga", 0.0, 0.8333, 0.437], ["Ga", 1.0, 0.3333, 0.437], ["N", 0.0, 0.5, 0.4232], ["N", 0.1667, 0.8333, 0.4232], ["N", 0.0, 0.0, 0.4232], ["N", 0.1667, 0.3333, 0.4232], ["N", 0.3333, 0.6667, 0.4232], ["N", 0.3333, 0.1667, 0.4232], ["N", 0.5, 0.5, 0.4232], ["N", 0.6667, 0.8333, 0.4232], ["N", 0.5, 0.0, 0.4232], ["N", 0.6667, 0.3333, 0.4232], ["N", 0.8333, 0.6667, 0.4232], ["N", 0.8333, 0.1667, 0.4232], ["Ga", 0.0, 0.5, 0.381], ["Ga", 0.1667, 0.8333, 0.381], ["Ga", 0.0, 0.0, 0.381], ["Ga", 0.1667, 0.3333, 0.381], ["Ga", 0.3333, 0.6667, 0.381], ["Ga", 0.3333, 0.1667, 0.381], ["Ga", 0.5, 0.5, 0.381], ["Ga", 0.6667, 0.8333, 0.381], ["Ga", 0.5, 0.0, 0.381], ["Ga", 0.6667, 0.3333, 0.381], ["Ga", 0.8333, 0.6667, 0.381], ["Ga", 0.8333, 0.1667, 0.381], ["N", 0.1667, 0.6667, 0.3672], ["N", 0.3333, 1.0, 0.3672], ["N", 0.1667, 0.1667, 0.3672], ["N", 0.3333, 0.5, 0.3672], ["N", 0.5, 0.8333, 0.3672], ["N", 0.5, 0.3333, 0.3672], ["N", 0.6667, 0.6667, 0.3672], ["N", 0.8333, 1.0, 0.3672], ["N", 0.6667, 0.1667, 0.3672], ["N", 0.8333, 0.5, 0.3672], ["N", 0.0, 0.8333, 0.3672], ["N", 1.0, 0.3333, 0.3672], ["H", 0.3333, 1.0, 0.3452], ["H", 0.1667, 0.1667, 0.3452], ["H", 0.3333, 0.5, 0.3452], ["H", 0.5, 0.8333, 0.3452], ["H", 0.6667, 0.6667, 0.3452], ["H", 0.6667, 0.1667, 0.3452], ["H", 0.8333, 0.5, 0.3452], ["H", 0.0, 0.8333, 0.3452], ["H", 1.0, 0.3333, 0.3452], ["Ga", 0.9985, 0.4987, 0.0008], ["Ga", 0.1654, 0.8289, 0.9995], ["Ga", 0.9971, 0.0007, 0.0004], ["Ga", 0.1666, 0.3309, 0.0004], ["Ga", 0.329, 0.6616, 0.9999], ["Ga", 0.3264, 0.1584, 0.9995], ["Ga", 0.498, 0.4983, 0.0004], ["Ga", 0.6644, 0.8313, 0.0004], ["Ga", 0.4964, 0.999, 0.9983], ["Ga", 0.6631, 0.3305, 0.0009], ["Ga", 0.8279, 0.6657, 0.0007], ["Ga", 0.826, 0.1632, 0.9983], ["N", 0.1647, 0.664, 0.0145], ["N", 0.33, 0.9946, 0.014], ["N", 0.1643, 0.1649, 0.0146], ["N", 0.3318, 0.4978, 0.0143], ["N", 0.4963, 0.8313, 0.0123], ["N", 0.4941, 0.3289, 0.0129], ["N", 0.6626, 0.6649, 0.0146], ["N", 0.8288, 0.999, 0.014], ["N", 0.6623, 0.1635, 0.014], ["N", 0.8312, 0.4997, 0.0141], ["N", 0.9986, 0.832, 0.0125], ["N", 0.9966, 0.3292, 0.0123], ["Ga", 0.1668, 0.6667, 0.0561], ["Ga", 0.3333, 0.9993, 0.0558], ["Ga", 0.1668, 0.1666, 0.0561], ["Ga", 0.3333, 0.4999, 0.0561], ["Ga", 0.4995, 0.8335, 0.0553], ["Ga", 0.4989, 0.3325, 0.0556], ["Ga", 0.6661, 0.6666, 0.0563], ["Ga", 0.8328, 0.0003, 0.0558], ["Ga", 0.6662, 0.1657, 0.0558], ["Ga", 0.8332, 0.5, 0.0561], ["Ga", 0.0004, 0.8334, 0.0555], ["Ga", 0.9993, 0.3322, 0.0554], ["N", 0.0, 0.5, 0.0698], ["N", 0.1667, 0.8333, 0.0698], ["N", 0.0, 0.0, 0.0698], ["N", 0.1667, 0.3333, 0.0698], ["N", 0.3333, 0.6667, 0.0698], ["N", 0.3333, 0.1667, 0.0698], ["N", 0.5, 0.5, 0.0698], ["N", 0.6667, 0.8333, 0.0698], ["N", 0.5, 0.0, 0.0698], ["N", 0.6667, 0.3333, 0.0698], ["N", 0.8333, 0.6667, 0.0698], ["N", 0.8333, 0.1667, 0.0698], ["Ga", 0.0, 0.5, 0.112], ["Ga", 0.1667, 0.8333, 0.112], ["Ga", 0.0, 0.0, 0.112], ["Ga", 0.1667, 0.3333, 0.112], ["Ga", 0.3333, 0.6667, 0.112], ["Ga", 0.3333, 0.1667, 0.112], ["Ga", 0.5, 0.5, 0.112], ["Ga", 0.6667, 0.8333, 0.112], ["Ga", 0.5, 0.0, 0.112], ["Ga", 0.6667, 0.3333, 0.112], ["Ga", 0.8333, 0.6667, 0.112], ["Ga", 0.8333, 0.1667, 0.112], ["N", 0.1667, 0.6667, 0.1258], ["N", 0.3333, 1.0, 0.1258], ["N", 0.1667, 0.1667, 0.1258], ["N", 0.3333, 0.5, 0.1258], ["N", 0.5, 0.8333, 0.1258], ["N", 0.5, 0.3333, 0.1258], ["N", 0.6667, 0.6667, 0.1258], ["N", 0.8333, 1.0, 0.1258], ["N", 0.6667, 0.1667, 0.1258], ["N", 0.8333, 0.5, 0.1258], ["N", 0.0, 0.8333, 0.1258], ["N", 1.0, 0.3333, 0.1258], ["Ga", 0.1667, 0.6667, 0.168], ["Ga", 0.3333, 1.0, 0.168], ["Ga", 0.1667, 0.1667, 0.168], ["Ga", 0.3333, 0.5, 0.168], ["Ga", 0.5, 0.8333, 0.168], ["Ga", 0.5, 0.3333, 0.168], ["Ga", 0.6667, 0.6667, 0.168], ["Ga", 0.8333, 1.0, 0.168], ["Ga", 0.6667, 0.1667, 0.168], ["Ga", 0.8333, 0.5, 0.168], ["Ga", 0.0, 0.8333, 0.168], ["Ga", 1.0, 0.3333, 0.168], ["N", 0.0, 0.5, 0.1818], ["N", 0.1667, 0.8333, 0.1818], ["N", 0.0, 0.0, 0.1818], ["N", 0.1667, 0.3333, 0.1818], ["N", 0.3333, 0.6667, 0.1818], ["N", 0.3333, 0.1667, 0.1818], ["N", 0.5, 0.5, 0.1818], ["N", 0.6667, 0.8333, 0.1818], ["N", 0.5, 0.0, 0.1818], ["N", 0.6667, 0.3333, 0.1818], ["N", 0.8333, 0.6667, 0.1818], ["N", 0.8333, 0.1667, 0.1818], ["Ga", 0.0, 0.5, 0.224], ["Ga", 0.1667, 0.8333, 0.224], ["Ga", 0.0, 0.0, 0.224], ["Ga", 0.1667, 0.3333, 0.224], ["Ga", 0.3333, 0.6667, 0.224], ["Ga", 0.3333, 0.1667, 0.224], ["Ga", 0.5, 0.5, 0.224], ["Ga", 0.6667, 0.8333, 0.224], ["Ga", 0.5, 0.0, 0.224], ["Ga", 0.6667, 0.3333, 0.224], ["Ga", 0.8333, 0.6667, 0.224], ["Ga", 0.8333, 0.1667, 0.224], ["N", 0.1667, 0.6667, 0.2378], ["N", 0.3333, 1.0, 0.2378], ["N", 0.1667, 0.1667, 0.2378], ["N", 0.3333, 0.5, 0.2378], ["N", 0.5, 0.8333, 0.2378], ["N", 0.5, 0.3333, 0.2378], ["N", 0.6667, 0.6667, 0.2378], ["N", 0.8333, 1.0, 0.2378], ["N", 0.6667, 0.1667, 0.2378], ["N", 0.8333, 0.5, 0.2378], ["N", 0.0, 0.8333, 0.2378], ["N", 1.0, 0.3333, 0.2378], ["H", 0.3333, 1.0, 0.2598], ["H", 0.1667, 0.1667, 0.2598], ["H", 0.3333, 0.5, 0.2598], ["H", 0.5, 0.8333, 0.2598], ["H", 0.6667, 0.6667, 0.2598], ["H", 0.6667, 0.1667, 0.2598], ["H", 0.8333, 0.5, 0.2598], ["H", 0.0, 0.8333, 0.2598], ["H", 1.0, 0.3333, 0.2598], ["O", 0.3784, 0.0548, 0.857], ["Ta", 0.3378, 0.478, 0.9344], ["O", 0.3654, 0.6727, 0.7858], ["O", 0.5989, 0.9085, 0.8253], ["Ta", 0.6735, 0.6867, 0.9338], ["O", 0.1811, 0.8065, 0.9593], ["O", 0.5012, 0.5233, 0.9602], ["Sc", 0.9833, 0.9651, 0.8818], ["O", 0.837, 0.6425, 0.644], ["O", 0.5185, 0.5686, 0.7497], ["O", 0.6989, 0.9536, 0.6951], ["O", 0.8308, 0.1457, 0.6449], ["Sc", 0.2473, 0.7223, 0.8064], ["O", 0.0028, 0.52, 0.9609], ["Ta", 0.3663, 0.1865, 0.8805], ["O", 0.2969, 0.7964, 0.91], ["O", 0.5944, 0.3148, 0.8656], ["Ta", 0.7359, 0.2554, 0.8732], ["O", 0.2966, 0.0663, 0.6871], ["O", 0.9959, 0.086, 0.6906], ["O", 0.2978, 0.6245, 0.9605], ["O", 0.2022, 0.336, 0.9605], ["Ta", 0.0295, 0.4264, 0.8332], ["Ta", 0.4707, 0.9782, 0.8335], ["O", 0.8989, 0.2463, 0.8551], ["O", 0.3773, 0.3147, 0.8475], ["O", 0.9995, 0.6169, 0.9102], ["Sc", 0.4409, 0.4316, 0.7181], ["O", 0.0016, 0.0143, 0.6424], ["O", 0.5483, 0.1, 0.7573], ["O", 0.1663, 0.6683, 0.6901], ["Sc", 0.8392, 0.015, 0.9367], ["O", 0.1629, 0.5421, 0.8581], ["O", 0.4702, 0.1626, 0.9114], ["O", 0.5875, 0.2906, 0.7939], ["O", 0.3306, 0.1952, 0.6431], ["Ta", 0.0115, 0.6761, 0.6687], ["O", 0.3246, 0.3308, 0.9109], ["O", 0.2552, 0.9747, 0.749], ["O", 0.0581, 0.5608, 0.8051], ["O", 0.1277, 0.8064, 0.6415], ["Sc", 0.8282, 0.4998, 0.9406], ["O", 0.8532, 0.2595, 0.7989], ["O", 0.338, 0.7944, 0.8459], ["O", 0.1537, 0.1098, 0.8589], ["O", 0.0266, 0.3835, 0.6966], ["O", 0.0429, 0.5206, 0.6452], ["Sc", 0.5159, 0.676, 0.6677], ["Sc", 0.1595, 0.1544, 0.9359], ["O", 0.6954, 0.8391, 0.6445], ["Ta", 0.1787, 0.5101, 0.6752], ["O", 0.9917, 0.0921, 0.8125], ["Sc", 0.8067, 0.073, 0.8267], ["Ta", 0.3879, 0.1309, 0.7688], ["O", 0.7181, 0.8066, 0.7977], ["O", 0.6816, 0.8275, 0.9601], ["O", 0.7855, 0.3567, 0.9088], ["O", 0.8785, 0.4657, 0.8545], ["Ta", 0.7276, 0.2637, 0.7727], ["O", 0.7958, 0.6507, 0.9609], ["Ta", 0.1784, 0.1702, 0.6711], ["Sc", 0.2349, 0.8897, 0.7108], ["O", 0.6286, 0.6131, 0.6935], ["Ta", 0.6047, 0.9945, 0.7266], ["O", 0.7945, 0.1459, 0.9586], ["Sc", 0.8327, 0.3341, 0.7103], ["Sc", 0.5637, 0.4108, 0.8293], ["O", 0.5909, 0.8583, 0.7514], ["Ta", 0.1734, 0.2025, 0.8237], ["Ta", 0.4874, 0.1633, 0.6706], ["O", 0.509, 0.6901, 0.86], ["O", 0.628, 0.3287, 0.6441], ["O", 0.3419, 0.6438, 0.6448], ["O", 0.5271, 0.3476, 0.6899], ["O", 0.9817, 0.7834, 0.8697], ["O", 0.7234, 0.6077, 0.8494], ["O", 0.6757, 0.0969, 0.8961], ["O", 0.1685, 0.3252, 0.6487], ["O", 0.2781, 0.165, 0.7966], ["Ta", 0.8644, 0.603, 0.878], ["O", 0.6781, 0.3367, 0.9615], ["O", 0.4897, 0.0158, 0.9587], ["Ta", 0.6654, 0.7448, 0.8379], ["O", 0.7325, 0.5726, 0.9088], ["O", 0.7991, 0.8384, 0.9113], ["O", 0.4835, 0.0376, 0.6435], ["O", 0.2555, 0.2858, 0.7007], ["O", 0.3491, 0.5495, 0.6943], ["Ta", 0.5402, 0.6914, 0.7779], ["O", 0.3709, 0.95, 0.7995], ["O", 0.9909, 0.0261, 0.9616], ["O", 0.4277, 0.9139, 0.7098], ["O", 0.2062, 0.0421, 0.9056], ["O", 0.1546, 0.3636, 0.8197], ["O", 0.5347, 0.5682, 0.8104], ["O", 0.216, 0.5264, 0.9125], ["O", 0.4189, 0.2698, 0.7443], ["O", 0.2859, 0.1124, 0.9613], ["O", 0.6491, 0.146, 0.837], ["Sc", 0.646, 0.1742, 0.9357], ["O", 0.7789, 0.1698, 0.7392], ["Ta", 0.8384, 0.0084, 0.6655], ["Ta", 0.1629, 0.6527, 0.9347], ["Ta", 0.6726, 0.5046, 0.6694], ["O", 0.6322, 0.1762, 0.6948], ["O", 0.8168, 0.9157, 0.8533], ["O", 0.4968, 0.6381, 0.9147], ["O", 0.8342, 0.5033, 0.6869], ["Sc", 0.3222, 0.9872, 0.9342], ["O", 0.0323, 0.8026, 0.6962], ["Sc", 0.3419, 0.6751, 0.88], ["O", 0.8078, 0.4121, 0.748], ["O", 0.5428, 0.5351, 0.6428], ["O", 0.995, 0.1101, 0.9091]]}, "structure_after_r2scan": {"lattice_angstrom": [[9.567, 5.524, 0.0], [-9.567, 5.524, 0.0], [0.0, 0.0, 46.374]], "sites_fractional": [["Ga", 0.0087, 0.5037, 0.6063], ["Ga", 0.1679, 0.8344, 0.6037], ["Ga", 0.0043, 0.0016, 0.6034], ["Ga", 0.1716, 0.334, 0.6079], ["Ga", 0.3371, 0.6669, 0.6057], ["Ga", 0.3366, 0.1706, 0.6053], ["Ga", 0.5054, 0.5012, 0.604], ["Ga", 0.6738, 0.8363, 0.6047], ["Ga", 0.5005, 0.0047, 0.6063], ["Ga", 0.6669, 0.3323, 0.6056], ["Ga", 0.8372, 0.6674, 0.6047], ["Ga", 0.8371, 0.1688, 0.6047], ["N", 0.1729, 0.669, 0.5909], ["N", 0.3345, 0.0026, 0.5914], ["N", 0.1704, 0.1705, 0.5912], ["N", 0.3363, 0.499, 0.5918], ["N", 0.5046, 0.8379, 0.593], ["N", 0.5036, 0.3347, 0.5906], ["N", 0.6722, 0.6701, 0.5907], ["N", 0.8364, 0.0026, 0.5906], ["N", 0.6697, 0.1679, 0.5919], ["N", 0.8378, 0.4986, 0.5922], ["N", 0.0003, 0.8335, 0.5904], ["N", 0.0058, 0.3355, 0.5927], ["Ga", 0.1675, 0.6667, 0.5491], ["Ga", 0.3335, 0.0006, 0.5493], ["Ga", 0.1677, 0.1682, 0.5493], ["Ga", 0.3331, 0.4992, 0.5496], ["Ga", 0.5004, 0.8342, 0.5499], ["Ga", 0.5003, 0.3333, 0.549], ["Ga", 0.6677, 0.6673, 0.5489], ["Ga", 0.8336, 0.0003, 0.5488], ["Ga", 0.6669, 0.1669, 0.5495], ["Ga", 0.834, 0.4994, 0.5497], ["Ga", 0.9997, 0.8332, 0.5487], ["Ga", 0.0015, 0.334, 0.5498], ["N", 0.0, 0.5, 0.5352], ["N", 0.1667, 0.8333, 0.5352], ["N", 0.0, 0.0, 0.5352], ["N", 0.1667, 0.3333, 0.5352], ["N", 0.3333, 0.6667, 0.5352], ["N", 0.3333, 0.1667, 0.5352], ["N", 0.5, 0.5, 0.5352], ["N", 0.6667, 0.8333, 0.5352], ["N", 0.5, 0.0, 0.5352], ["N", 0.6667, 0.3333, 0.5352], ["N", 0.8333, 0.6667, 0.5352], ["N", 0.8333, 0.1667, 0.5352], ["Ga", 0.0, 0.5, 0.493], ["Ga", 0.1667, 0.8333, 0.493], ["Ga", 0.0, 0.0, 0.493], ["Ga", 0.1667, 0.3333, 0.493], ["Ga", 0.3333, 0.6667, 0.493], ["Ga", 0.3333, 0.1667, 0.493], ["Ga", 0.5, 0.5, 0.493], ["Ga", 0.6667, 0.8333, 0.493], ["Ga", 0.5, 0.0, 0.493], ["Ga", 0.6667, 0.3333, 0.493], ["Ga", 0.8333, 0.6667, 0.493], ["Ga", 0.8333, 0.1667, 0.493], ["N", 0.1667, 0.6667, 0.4792], ["N", 0.3333, 1.0, 0.4792], ["N", 0.1667, 0.1667, 0.4792], ["N", 0.3333, 0.5, 0.4792], ["N", 0.5, 0.8333, 0.4792], ["N", 0.5, 0.3333, 0.4792], ["N", 0.6667, 0.6667, 0.4792], ["N", 0.8333, 1.0, 0.4792], ["N", 0.6667, 0.1667, 0.4792], ["N", 0.8333, 0.5, 0.4792], ["N", 0.0, 0.8333, 0.4792], ["N", 1.0, 0.3333, 0.4792], ["Ga", 0.1667, 0.6667, 0.437], ["Ga", 0.3333, 1.0, 0.437], ["Ga", 0.1667, 0.1667, 0.437], ["Ga", 0.3333, 0.5, 0.437], ["Ga", 0.5, 0.8333, 0.437], ["Ga", 0.5, 0.3333, 0.437], ["Ga", 0.6667, 0.6667, 0.437], ["Ga", 0.8333, 1.0, 0.437], ["Ga", 0.6667, 0.1667, 0.437], ["Ga", 0.8333, 0.5, 0.437], ["Ga", 0.0, 0.8333, 0.437], ["Ga", 1.0, 0.3333, 0.437], ["N", 0.0, 0.5, 0.4232], ["N", 0.1667, 0.8333, 0.4232], ["N", 0.0, 0.0, 0.4232], ["N", 0.1667, 0.3333, 0.4232], ["N", 0.3333, 0.6667, 0.4232], ["N", 0.3333, 0.1667, 0.4232], ["N", 0.5, 0.5, 0.4232], ["N", 0.6667, 0.8333, 0.4232], ["N", 0.5, 0.0, 0.4232], ["N", 0.6667, 0.3333, 0.4232], ["N", 0.8333, 0.6667, 0.4232], ["N", 0.8333, 0.1667, 0.4232], ["Ga", 0.0, 0.5, 0.381], ["Ga", 0.1667, 0.8333, 0.381], ["Ga", 0.0, 0.0, 0.381], ["Ga", 0.1667, 0.3333, 0.381], ["Ga", 0.3333, 0.6667, 0.381], ["Ga", 0.3333, 0.1667, 0.381], ["Ga", 0.5, 0.5, 0.381], ["Ga", 0.6667, 0.8333, 0.381], ["Ga", 0.5, 0.0, 0.381], ["Ga", 0.6667, 0.3333, 0.381], ["Ga", 0.8333, 0.6667, 0.381], ["Ga", 0.8333, 0.1667, 0.381], ["N", 0.1667, 0.6667, 0.3672], ["N", 0.3333, 1.0, 0.3672], ["N", 0.1667, 0.1667, 0.3672], ["N", 0.3333, 0.5, 0.3672], ["N", 0.5, 0.8333, 0.3672], ["N", 0.5, 0.3333, 0.3672], ["N", 0.6667, 0.6667, 0.3672], ["N", 0.8333, 1.0, 0.3672], ["N", 0.6667, 0.1667, 0.3672], ["N", 0.8333, 0.5, 0.3672], ["N", 0.0, 0.8333, 0.3672], ["N", 1.0, 0.3333, 0.3672], ["H", 0.3333, 1.0, 0.3452], ["H", 0.1667, 0.1667, 0.3452], ["H", 0.3333, 0.5, 0.3452], ["H", 0.5, 0.8333, 0.3452], ["H", 0.6667, 0.6667, 0.3452], ["H", 0.6667, 0.1667, 0.3452], ["H", 0.8333, 0.5, 0.3452], ["H", 0.0, 0.8333, 0.3452], ["H", 1.0, 0.3333, 0.3452], ["Ga", 0.9988, 0.5008, 0.0005], ["Ga", 0.1656, 0.8306, 0.9994], ["Ga", 0.9974, 0.0016, 0.0015], ["Ga", 0.1662, 0.3327, 0.001], ["Ga", 0.3285, 0.6629, 1.0], ["Ga", 0.3262, 0.16, 0.9998], ["Ga", 0.4979, 0.5, 0.0003], ["Ga", 0.6645, 0.8314, 0.0005], ["Ga", 0.4969, 0.002, 0.9974], ["Ga", 0.664, 0.3319, 0.9996], ["Ga", 0.8275, 0.6654, 0.0002], ["Ga", 0.8239, 0.1634, 0.9973], ["N", 0.165, 0.6655, 0.0145], ["N", 0.3307, 0.9961, 0.0139], ["N", 0.1647, 0.167, 0.015], ["N", 0.3322, 0.4996, 0.0145], ["N", 0.4967, 0.8334, 0.0118], ["N", 0.4956, 0.3308, 0.0125], ["N", 0.663, 0.6654, 0.0146], ["N", 0.8282, 0.0004, 0.0139], ["N", 0.6622, 0.1653, 0.0135], ["N", 0.8308, 0.5, 0.0138], ["N", 0.998, 0.832, 0.0127], ["N", 0.9951, 0.3298, 0.012], ["Ga", 0.1667, 0.6668, 0.0561], ["Ga", 0.3335, 0.9994, 0.0556], ["Ga", 0.167, 0.167, 0.0564], ["Ga", 0.3334, 0.5002, 0.0562], ["Ga", 0.4994, 0.834, 0.055], ["Ga", 0.4994, 0.3328, 0.0553], ["Ga", 0.6663, 0.6666, 0.0563], ["Ga", 0.8324, 0.0007, 0.0558], ["Ga", 0.666, 0.1661, 0.0554], ["Ga", 0.8329, 0.4999, 0.0558], ["Ga", 0.0001, 0.833, 0.0555], ["Ga", 0.9987, 0.3321, 0.0552], ["N", 0.0, 0.5, 0.0698], ["N", 0.1667, 0.8333, 0.0698], ["N", 0.0, 0.0, 0.0698], ["N", 0.1667, 0.3333, 0.0698], ["N", 0.3333, 0.6667, 0.0698], ["N", 0.3333, 0.1667, 0.0698], ["N", 0.5, 0.5, 0.0698], ["N", 0.6667, 0.8333, 0.0698], ["N", 0.5, 0.0, 0.0698], ["N", 0.6667, 0.3333, 0.0698], ["N", 0.8333, 0.6667, 0.0698], ["N", 0.8333, 0.1667, 0.0698], ["Ga", 0.0, 0.5, 0.112], ["Ga", 0.1667, 0.8333, 0.112], ["Ga", 0.0, 0.0, 0.112], ["Ga", 0.1667, 0.3333, 0.112], ["Ga", 0.3333, 0.6667, 0.112], ["Ga", 0.3333, 0.1667, 0.112], ["Ga", 0.5, 0.5, 0.112], ["Ga", 0.6667, 0.8333, 0.112], ["Ga", 0.5, 0.0, 0.112], ["Ga", 0.6667, 0.3333, 0.112], ["Ga", 0.8333, 0.6667, 0.112], ["Ga", 0.8333, 0.1667, 0.112], ["N", 0.1667, 0.6667, 0.1258], ["N", 0.3333, 1.0, 0.1258], ["N", 0.1667, 0.1667, 0.1258], ["N", 0.3333, 0.5, 0.1258], ["N", 0.5, 0.8333, 0.1258], ["N", 0.5, 0.3333, 0.1258], ["N", 0.6667, 0.6667, 0.1258], ["N", 0.8333, 1.0, 0.1258], ["N", 0.6667, 0.1667, 0.1258], ["N", 0.8333, 0.5, 0.1258], ["N", 0.0, 0.8333, 0.1258], ["N", 1.0, 0.3333, 0.1258], ["Ga", 0.1667, 0.6667, 0.168], ["Ga", 0.3333, 1.0, 0.168], ["Ga", 0.1667, 0.1667, 0.168], ["Ga", 0.3333, 0.5, 0.168], ["Ga", 0.5, 0.8333, 0.168], ["Ga", 0.5, 0.3333, 0.168], ["Ga", 0.6667, 0.6667, 0.168], ["Ga", 0.8333, 1.0, 0.168], ["Ga", 0.6667, 0.1667, 0.168], ["Ga", 0.8333, 0.5, 0.168], ["Ga", 0.0, 0.8333, 0.168], ["Ga", 1.0, 0.3333, 0.168], ["N", 0.0, 0.5, 0.1818], ["N", 0.1667, 0.8333, 0.1818], ["N", 0.0, 0.0, 0.1818], ["N", 0.1667, 0.3333, 0.1818], ["N", 0.3333, 0.6667, 0.1818], ["N", 0.3333, 0.1667, 0.1818], ["N", 0.5, 0.5, 0.1818], ["N", 0.6667, 0.8333, 0.1818], ["N", 0.5, 0.0, 0.1818], ["N", 0.6667, 0.3333, 0.1818], ["N", 0.8333, 0.6667, 0.1818], ["N", 0.8333, 0.1667, 0.1818], ["Ga", 0.0, 0.5, 0.224], ["Ga", 0.1667, 0.8333, 0.224], ["Ga", 0.0, 0.0, 0.224], ["Ga", 0.1667, 0.3333, 0.224], ["Ga", 0.3333, 0.6667, 0.224], ["Ga", 0.3333, 0.1667, 0.224], ["Ga", 0.5, 0.5, 0.224], ["Ga", 0.6667, 0.8333, 0.224], ["Ga", 0.5, 0.0, 0.224], ["Ga", 0.6667, 0.3333, 0.224], ["Ga", 0.8333, 0.6667, 0.224], ["Ga", 0.8333, 0.1667, 0.224], ["N", 0.1667, 0.6667, 0.2378], ["N", 0.3333, 1.0, 0.2378], ["N", 0.1667, 0.1667, 0.2378], ["N", 0.3333, 0.5, 0.2378], ["N", 0.5, 0.8333, 0.2378], ["N", 0.5, 0.3333, 0.2378], ["N", 0.6667, 0.6667, 0.2378], ["N", 0.8333, 1.0, 0.2378], ["N", 0.6667, 0.1667, 0.2378], ["N", 0.8333, 0.5, 0.2378], ["N", 0.0, 0.8333, 0.2378], ["N", 1.0, 0.3333, 0.2378], ["H", 0.3333, 1.0, 0.2598], ["H", 0.1667, 0.1667, 0.2598], ["H", 0.3333, 0.5, 0.2598], ["H", 0.5, 0.8333, 0.2598], ["H", 0.6667, 0.6667, 0.2598], ["H", 0.6667, 0.1667, 0.2598], ["H", 0.8333, 0.5, 0.2598], ["H", 0.0, 0.8333, 0.2598], ["H", 1.0, 0.3333, 0.2598], ["O", 0.4111, 0.1143, 0.8579], ["Ta", 0.3356, 0.4903, 0.9355], ["O", 0.3904, 0.7129, 0.7917], ["O", 0.635, 0.9483, 0.8326], ["Ta", 0.6763, 0.6866, 0.9331], ["O", 0.1818, 0.8139, 0.9595], ["O", 0.4998, 0.5269, 0.9602], ["Sc", 0.9909, 0.9785, 0.8819], ["O", 0.8412, 0.6421, 0.6448], ["O", 0.5054, 0.5807, 0.7498], ["O", 0.7128, 0.9747, 0.6964], ["O", 0.8391, 0.1516, 0.645], ["Sc", 0.2788, 0.7595, 0.8167], ["O", 0.0055, 0.5269, 0.961], ["Ta", 0.3539, 0.2071, 0.8836], ["O", 0.3044, 0.8107, 0.9122], ["O", 0.677, 0.3959, 0.8615], ["Ta", 0.7701, 0.2915, 0.8685], ["O", 0.284, 0.0676, 0.6892], ["O", 0.0026, 0.0919, 0.6912], ["O", 0.2982, 0.6267, 0.9606], ["O", 0.2005, 0.3419, 0.9612], ["Ta", 0.0584, 0.4625, 0.8288], ["Ta", 0.5125, 0.0304, 0.8412], ["O", 0.9298, 0.2754, 0.8535], ["O", 0.3994, 0.3475, 0.8516], ["O", 0.0037, 0.6243, 0.9104], ["Sc", 0.4495, 0.4347, 0.7197], ["O", 0.0051, 0.0176, 0.6428], ["O", 0.5719, 0.1317, 0.7613], ["O", 0.1786, 0.6779, 0.6898], ["Sc", 0.8395, 0.0111, 0.9385], ["O", 0.2131, 0.5979, 0.8504], ["O", 0.4686, 0.1869, 0.9125], ["O", 0.6272, 0.3501, 0.7956], ["O", 0.3361, 0.1911, 0.6447], ["Ta", 0.0189, 0.681, 0.669], ["O", 0.3186, 0.3378, 0.912], ["O", 0.267, 0.977, 0.7525], ["O", 0.0921, 0.6044, 0.8034], ["O", 0.1327, 0.8144, 0.6422], ["Sc", 0.8342, 0.5022, 0.9384], ["O", 0.904, 0.3177, 0.7983], ["O", 0.3835, 0.8505, 0.8551], ["O", 0.1626, 0.1389, 0.8605], ["O", 0.0425, 0.3933, 0.6978], ["O", 0.0479, 0.5264, 0.6458], ["Sc", 0.5229, 0.6695, 0.6676], ["Sc", 0.1565, 0.1617, 0.9376], ["O", 0.6985, 0.8425, 0.6457], ["Ta", 0.19, 0.5163, 0.6751], ["O", 0.0216, 0.1214, 0.8105], ["Sc", 0.8383, 0.1044, 0.8247], ["Ta", 0.3989, 0.1351, 0.7713], ["O", 0.7199, 0.8555, 0.7946], ["O", 0.6843, 0.8244, 0.9606], ["O", 0.8021, 0.3481, 0.9083], ["O", 0.9325, 0.5062, 0.8545], ["Ta", 0.7485, 0.2992, 0.7766], ["O", 0.7946, 0.6467, 0.9605], ["Ta", 0.1857, 0.1746, 0.6725], ["Sc", 0.235, 0.8966, 0.713], ["O", 0.6262, 0.5995, 0.6942], ["Ta", 0.6292, 0.0355, 0.7253], ["O", 0.7855, 0.1402, 0.9576], ["Sc", 0.8549, 0.3541, 0.7123], ["Sc", 0.5822, 0.4509, 0.8289], ["O", 0.5749, 0.8759, 0.7476], ["Ta", 0.1974, 0.2312, 0.8243], ["Ta", 0.4861, 0.1478, 0.6753], ["O", 0.5308, 0.7125, 0.8606], ["O", 0.6361, 0.3259, 0.6453], ["O", 0.3505, 0.6465, 0.6447], ["O", 0.5293, 0.337, 0.6911], ["O", 0.9921, 0.7978, 0.872], ["O", 0.747, 0.6483, 0.8471], ["O", 0.638, 0.1107, 0.8827], ["O", 0.1778, 0.3337, 0.6491], ["O", 0.3087, 0.1897, 0.8001], ["Ta", 0.8621, 0.6153, 0.8741], ["O", 0.6829, 0.338, 0.9601], ["O", 0.4912, 0.0261, 0.9578], ["Ta", 0.6776, 0.7851, 0.8353], ["O", 0.7389, 0.577, 0.9078], ["O", 0.798, 0.8416, 0.9112], ["O", 0.4873, 0.0372, 0.6452], ["O", 0.2643, 0.2949, 0.7014], ["O", 0.3574, 0.5566, 0.6946], ["Ta", 0.5463, 0.7227, 0.7755], ["O", 0.4035, 0.9866, 0.807], ["O", 0.9923, 0.0277, 0.9629], ["O", 0.4498, 0.9892, 0.7054], ["O", 0.2013, 0.0491, 0.9062], ["O", 0.1851, 0.3937, 0.8192], ["O", 0.5646, 0.6108, 0.809], ["O", 0.22, 0.5393, 0.9112], ["O", 0.4269, 0.2733, 0.7465], ["O", 0.2832, 0.1165, 0.9619], ["O", 0.6894, 0.1945, 0.8292], ["Sc", 0.6418, 0.1816, 0.9325], ["O", 0.7966, 0.1872, 0.7418], ["Ta", 0.8462, 0.0148, 0.6656], ["Ta", 0.1613, 0.6603, 0.9335], ["Ta", 0.6755, 0.4931, 0.6694], ["O", 0.6665, 0.2012, 0.6955], ["O", 0.8485, 0.9428, 0.8506], ["O", 0.4978, 0.6423, 0.9149], ["O", 0.8432, 0.5101, 0.6879], ["Sc", 0.3205, 0.9936, 0.9345], ["O", 0.0373, 0.8031, 0.6978], ["Sc", 0.3647, 0.6967, 0.881], ["O", 0.8238, 0.4338, 0.7492], ["O", 0.5481, 0.5299, 0.643], ["O", 0.9919, 0.1147, 0.9107]]}, "definitions": "The barrier for holes is the channel's valence edge less the insulator's, and that for electrons is the insulator's conduction edge less the channel's. By our own rule, the glass's valence edge passes over one filled level for every 20 anions, which in oxides usually puts it 0.2 to 0.7 eV under the highest, and with nitrogen can put it further. Its conduction edge passes over up to as many empty levels that are spread over fewer than ten atoms.", "run_times": ["r²SCAN and HSE06 on the channel's crystal (4 atoms): 11 s on 16 vCPUs (Intel Xeon).", "melt, quench and vibrations of the glass with PET-MAD, 6 runs (99 atoms): 2,067 to 2,148 s each on 4 vCPUs (AMD EPYC).", "r²SCAN relaxation of the glass in the DFT code, 6 runs (99 atoms): 135 to 538 s each on 16 vCPUs (AMD EPYC, Intel Xeon).", "levels of the glass in the DFT code, once with HSE06 and twice with dielectric-dependent PBE0, 6 runs (99 atoms): 218 to 419 s each on 16 vCPUs (AMD EPYC).", "melt and quench of the insulator on the channel with PET-MAD, 10 runs (282 atoms): 587 to 1,859 s each on 16 vCPUs (AMD EPYC, Intel Xeon).", "r²SCAN relaxation of the stack in the DFT code, 10 runs (372 atoms): 340 to 882 s each on 16 vCPUs (AMD EPYC, Intel Xeon)."]}